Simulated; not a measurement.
{"formula": "Mn3Pt", "space_group": "P-4m2", "property": "magnetic moments under pressure", "method": {"name": "r²SCAN, from cells of slightly less and more volume with the shape and atoms relaxed, at 0 K", "program": "dft", "known_error": "In our tests of r²SCAN on three strongly magnetic metals, the net moment's fall with pressure was within 12% of the measured one in two of them, but three times too small in YFe₂, and in 29 crystals whose d ln m/d ln V was 1 or more, another meta-GGA found no magnetic order in half, and typically differed by a factor of two in the rest."}, "notes": ["r²SCAN can give V, Cr or Mn moments that are too large, or that the real metal lacks, and may then make it far too soft. In one test, on ten metals in which a third or more of the atoms were of those elements and had at least 1 μB, three bulk moduli were 24 to 43% below the measured ones, and the rest within 18%.", "The values leave out spin–orbit coupling.", "The remaining notes are on the crystal's structure and ground state.", "r²SCAN can give a metal moments that are too large, or that the real one lacks, and can choose the wrong order.", "r²SCAN's large moments on Mn made several metals' volumes over 5% too large in our tests."], "caution": "The crystal's structure or ground state is in some doubt; see the notes after the results.", "values": {"log_moment_slope_with_log_volume": 0.6, "hydrostatic_bulk_modulus_GPa": 121}, "measured": ["Measured on Mn3Pt (Pm-3m): bulk modulus 111 GPa."], "structure": {"cell": {"a": 3.807, "c": 4.023}, "sites": [["Mn", "1a", 0, 0, 0], ["Mn", "2g", 0, 0.5, 0.4818], ["Pt", "1b", 0.5, 0.5, 0]], "relaxed_in": "r²SCAN", "starting_structure": "a measured one from the Crystallography Open Database"}, "ground_state": {"method": "r²SCAN", "program": "dft", "energy_above_hull_meV_per_atom": 0, "magnetic_order": "antiferromagnetic"}, "notes_on_the_results": {"notes": ["With 2% less and more volume (steps of 0.02 in ln V), and the shape and atoms relaxed, in the same magnetic order, the pressure changes by +2.54 and −2.32 GPa, which is a bulk modulus of 121 GPa. Each 1% of volume changes a by 0.31% and c by 0.38%.", "The integral of the spin density's size, which is 3.07 μB per atom, changes by −1.22% when squeezed and by +1.18% when stretched, so d ln m/d ln V is 0.60.", "The remaining notes are on the crystal's structure and ground state.", "The crystal's relaxation began in space group Pm-3m with 4 atoms in the primitive cell, and didn't keep that symmetry.", "Learned potentials relaxed some other structures of this formula and put them higher, and DFT didn't calculate them, so one may still be lower."]}, "run_times": {"this_property": ["r²SCAN relaxation in a fixed cell, 7 runs (8 atoms, 726 k-points, spin-polarised): from 17 s to 32 s (both of those: 1 step) on 16 vCPUs, summing to 2.9 min."]}}